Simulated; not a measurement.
{"formula": "K4Tb3TmSe8", "space_group": "R-3m", "property": "relaxed structure and formation energy", "method": {"name": "r²SCAN+rVV10", "program": "our DFT code"}, "notes": ["A learned potential took the relaxation's first steps, and DFT finished it. No distortion of lower symmetry was looked for, except any that an order of spins or orbitals brings, so the crystal may be unstable against one.", "The hull is built from a list of measured and predicted phases of these elements, in the same method. Most of those were relaxed by a learned potential and then loosely by DFT, which in a few left the potential's cell as it was.", "A label such as K1 counts that element's sites, in the structure's order.", "The formation energy is relative to bcc K, hcp Tb (taken without spin, though weak 5d moments would lower that metal by about 20 meV per atom in r²SCAN with 4f frozen), hcp Tm (taken without spin, though weak 5d moments would lower that metal by about 25 meV per atom in r²SCAN with 4f frozen) and trigonal Se.", "Our list of phases has no other structure of this formula, so none was compared.", "Tb and Tm are calculated as trivalent, with their 4f electrons held in the core, so those moments and levels are left out. Their PAW files are pslibrary's, regenerated with an added f projector that was set by agreement with VASP.", "Holding 4f in the core leaves false steps in formation energy from one lanthanide to the next. The energy above the hull mostly cancels these steps. A frozen 4f shell overstates the lanthanides' contraction. In our r²SCAN tests against measured cells, insulators' volumes were typically 2% too large with Pr or Nd and 1 to 2% too small with Dy to Tm, against 0.5% too large with Y, La or Lu. Tm's empty 4f level may really lie below the conduction band, and narrow the gap.", "The gap in r²SCAN+rVV10 is usually too narrow, unless a real 4f level lies inside it."], "caution": "Some of these results are doubtful; see the notes after them.", "values": {"formation_energy_eV_per_atom": -2.056, "energy_above_hull_meV_per_atom": 1, "band_gap_eV": 2.22, "density_g_per_cm3": 5.24, "volume_Å3_per_atom": 28.4, "magnetic_order_without_4f_moments": "none", "dimensions_of_bonding": 3, "is_polar": false, "nearest_neighbours_Å": {"Tm–Se": 2.85, "Tb–Se": 2.88, "K–Se": 3.26}, "neighbours": {"K1": "6 Se at 3.29 Å [KSe₆ octahedron, angles 80 to 100°]", "K2": "6 Se at 3.26 Å [KSe₆ octahedron, angles 78 to 102°]", "Tb": "6 Se at 2.88 Å [TbSe₆ octahedron, angles 86 to 94°]", "Tm": "6 Se at 2.85 Å [TmSe₆ octahedron]", "Se1": "3 Tb at 2.88 Å and 3 K at 3.26 Å", "Se2": "1 Tm at 2.85 Å, 2 Tb at 2.88 Å and 3 K (2 at 3.26 and 1 at 3.29 Å)"}, "lowest_mixture_of_other_formulas": [{"formula": "KTbSe2", "space_group": "R-3m", "share_of_atoms": 0.75, "formation_energy_eV_per_atom": -2.06, "structure_is_by_analogy": true}, {"formula": "KTmSe2", "space_group": "R-3m", "share_of_atoms": 0.25, "formation_energy_eV_per_atom": -2.048, "structure_is_by_analogy": true}], "energy_above_that_mixture_meV_per_atom": 1}, "structure": {"cell": {"a": 8.334, "c": 22.659}, "sites": [["K", "3a", 0, 0, 0], ["K", "9e", 0.5, 0, 0], ["Tb", "9d", 0.5, 0, 0.5], ["Tm", "3b", 0, 0, 0.5], ["Se", "6c", 0, 0, 0.2364], ["Se", "18h", 0.1647, 0.8353, 0.569]], "relaxed_in": "r²SCAN+rVV10", "before_relaxation": {"source": "a calculated one from the Alexandria database", "space_group": "R-3m", "cell": {"a": 8.429, "c": 23.048}, "sites": [["K", "3a", 0, 0, 0], ["K", "9e", 0.5, 0, 0], ["Tb", "9d", 0.5, 0, 0.5], ["Tm", "3b", 0, 0, 0.5], ["Se", "6c", 0, 0, 0.2354], ["Se", "18h", 0.1648, 0.8352, 0.5682]]}}, "notes_on_the_results": {"notes": ["Through its 6 Se, Tb shares edges with 4 Tb and 2 Tm. Through its 6 Se, Tm shares edges with 6 Tb. That count leaves out K.", "No moments survive from a start with parallel spins.", "Whether the band gap is direct is left open, since the calculated cell is nearly 4 copies of a smaller one, whose bands it folds together."], "on_the_method": {"known_error": "On compounds with a large volume per atom in our tests, it missed measured formation enthalpies by 0.06 eV per atom and volumes by 1.7% on average. Its competing phases and elements may have used any of our builds. Put on one zero, their energies agreed within 0.13 meV per atom in nine of ten, but about one magnetic run in fifty ended in another state."}}, "run_times": {"relaxation_and_ground_state": ["The learned potential PET-OMat, first guess at the structure, which DFT may not use (16 atoms): 9 s on 4 vCPUs (AMD EPYC).", "Our DFT code, r²SCAN+rVV10 single point, 2 runs (16 atoms): 20 s (25 k-points, spin-polarised) and 37 s (108 k-points) on 4 vCPUs (Intel Xeon).", "Our DFT code, r²SCAN+rVV10 relaxation (16 atoms, 25 k-points, 5 steps): 13 s on 16 vCPUs (Intel Xeon).", "Our DFT code, r²SCAN+rVV10 single point with band energies (16 atoms, 25 k-points, bands at 35 k-points): 11 s on 16 vCPUs (Intel Xeon).", "Our DFT code, r²SCAN+rVV10 single point with band energies (16 atoms, 25 k-points, bands at 3 k-points): 18 s on 4 vCPUs (Intel Xeon).", "Together these used 12 vCPU-minutes."]}}